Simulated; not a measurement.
{"formula": "C16H19CrS2", "space_group": "P-1", "property": "magnetic ground state among collinear orders", "method": {"name": "r²SCAN+rVV10", "program": "dft", "known_error": "On insulators without a U in our tests, it told rightly whether a magnet has a net moment or is an antiferromagnet in 124 of 135, missed measured ordered moments by 0.4 μB on average, and gave an order to 9 of 22 that really have none. Its competing phases and elements may have used any of our builds. Put on one zero, their energies agreed within 0.13 meV per atom in nine of ten, but about one magnetic run in fifty ended in another state."}, "notes": ["The moments are spins alone, and a site's is that within a sphere whose radius is about 0.4 of its atom's shortest bond.", "Without a U, the gap in r²SCAN+rVV10 of a compound with moments on an open d shell can be several times too narrow."], "caution": "Some of these results are doubtful; see the notes after them.", "structure": {"cell": {"a": 7.923, "b": 10.239, "c": 10.584, "alpha": 62.75, "beta": 70.75, "gamma": 81.31}, "sites": [["Cr", "2i", 0.0608, 0.0854, 0.0643], ["C", "2i", 0.0105, 0.7928, 0.798], ["C", "2i", 0.0678, 0.7058, 0.9273], ["C", "2i", 0.0852, 0.3326, 0.9459], ["C", "2i", 0.0835, 0.4342, 0.7911], ["C", "2i", 0.0866, 0.2168, 0.6481], ["C", "2i", 0.106, 0.3369, 0.5086], ["C", "2i", 0.1248, 0.8604, 0.6402], ["C", "2i", 0.1804, 0.1977, 0.1542], ["C", "2i", 0.2391, 0.2716, 0.9961], ["C", "2i", 0.2403, 0.1606, 0.6946], ["C", "2i", 0.2527, 0.6566, 0.9338], ["C", "2i", 0.2722, 0.3999, 0.4185], ["C", "2i", 0.2959, 0.1279, 0.254], ["C", "2i", 0.4081, 0.2215, 0.6015], ["C", "2i", 0.4243, 0.3418, 0.464], ["C", "2i", 0.4281, 0.2925, 0.9], ["H", "2i", -0.0124, 0.3824, 0.4735], ["H", "2i", 0.0284, 0.5895, 0.2336], ["H", "2i", 0.0679, 0.5474, 0.7782], ["H", "2i", 0.0853, 0.9742, 0.583], ["H", "2i", 0.1118, 0.8022, 0.579], ["H", "2i", 0.206, 0.4275, 0.7083], ["H", "2i", 0.2404, 0.0234, 0.3452], ["H", "2i", 0.2658, 0.8603, 0.6319], ["H", "2i", 0.2628, 0.5376, 0.9706], ["H", "2i", 0.2855, 0.68, 0.0138], ["H", "2i", 0.2825, 0.4951, 0.3126], ["H", "2i", 0.3062, 0.1996, 0.3026], ["H", "2i", 0.3527, 0.7098, 0.8263], ["H", "2i", 0.4306, 0.1076, 0.1943], ["H", "2i", 0.4395, 0.308, 0.7886], ["H", "2i", 0.4453, 0.61, 0.6064], ["H", "2i", 0.4844, 0.3904, 0.8881], ["H", "2i", 0.5121, 0.1994, 0.9467], ["H", "2i", 0.4746, 0.8242, 0.3614], ["S", "2i", 0.1268, 0.8537, 0.2372], ["S", "2i", 0.2222, 0.0131, 0.8733]], "relaxed_in": "r²SCAN+rVV10", "starting_structure": "a measured one from the Crystallography Open Database"}, "values": {"magnetic_order": "antiferromagnetic", "kind_of_order_is_decided_in_this_method": true, "net_moment_μB_per_formula_unit": 0.0, "site_moments_μB": {"Cr": [2.48, -2.48]}, "list_of_orders": [{"order": "spins opposed in all of the Cr–Cr pairs at 3.30 Å, none at 6.65 Å, all at 7.86 Å and all at 8.22 Å", "energy_meV_per_magnetic_atom": -55}, {"order": "spins opposed in all of the Cr–Cr pairs at 3.30 Å, none at 6.65 Å, all at 7.86 Å and none at 8.22 Å", "energy_meV_per_magnetic_atom": -55}, {"order": "the ground state's order (spins opposed in all of the Cr–Cr pairs at 3.30 Å, all at 6.65 Å, all at 7.86 Å and all at 8.22 Å)", "energy_meV_per_magnetic_atom": -55}, {"order": "spins opposed in all of the Cr–Cr pairs at 3.30 Å, all at 6.65 Å, all at 7.86 Å and none at 8.22 Å", "energy_meV_per_magnetic_atom": -55}, {"order": "parallel spins", "energy_meV_per_magnetic_atom": 0}]}, "ground_state": {"method": "r²SCAN+rVV10", "program": "dft", "energy_above_hull_meV_per_atom": 120}, "notes_on_the_results": {"notes": ["By their coarse meshes of k-points, the list's energies can be several meV off.", "Some of its opposed spins lie within one molecule or ion, so they may only be paired there, with no long-range order.", "Spins are opposed in all of the Cr–Cr pairs at 3.06 Å. The spins form alternating (111) layers, 2.8 to 3.8 Å apart.", "This is the lowest state found from 17 collinear starts. The list's distances and energies, per Cr, are from rougher runs with fewer k-points, on the structure relaxed from parallel spins. With the two compared states relaxed and with the full k-points, this state lies 85 meV per Cr below parallel spins. The list leaves out further states, from −54 up."]}}